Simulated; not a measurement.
{"material": "amorphous P₀.₈Nb₀.₂O₂.₅ on GaN", "family": "amorphous insulators on GaN and silicon carbide", "design": {"channel": "GaN", "host": "P", "guest": "Nb", "share": 0.2, "nitrogen": 0}, "what": "one cell of amorphous P₀.₈Nb₀.₂O₂.₅", "formula": "Nb6O75P24", "method": "Quenched from the melt with the learned potential PET-MAD, which also gave the vibrations, and relaxed with its cell in r²SCAN (our DFT code). The gap with vibrations is from one snapshot, so its difference from the gap at rest is noisy. A gap is at Γ. It passes over one filled level for every 20 anions, and up to as many empty ones that are spread over fewer than ten atoms. The optical permittivity is from r²SCAN in VASP.", "check_against_measurements": {"summary": "Barriers for holes were compared with 18 photoemission values from three groups, mostly of simple oxides on GaN. A change of insulator within one group's values was 0.63 eV off, against 1.03 eV for predicting no change, but among the metal oxides alone it was hardly better than predicting no change. Barriers for electrons failed the same check (1.6 eV off, no better than no change), and oxynitrides, the interface's own dipole and the other properties are unchecked.", "properties": {"barrier for holes": {"bar": "missed, with an error in a change of 0.63 eV, where 0.5 was allowed and predicting no change gives 1.03", "least_change_taken_as_resolved": "0.65 eV"}}, "failed": {"barrier for electrons": "an error in a change of 1.63 eV, against a bar of 0.50 and 1.60 for predicting no change"}}, "known_limit": "Against 12 measured cases on GaN and SiC, ten of this method's conduction edges were within about 0.8 eV, as often high as low. MgO's was about 3 eV too low, and that of an oxide of Al and Ti 1.5 eV too high. So a change in the barrier for electrons between insulators was no better than predicting none.", "caveats": ["By our own rule, a cell is partly crystallised if its cations' strongest Bragg peak is over half a perfect crystal's. Glassy ones have 0.15 to 0.4 of it, and some lie between.", "The hybrid's gaps of these glasses can miss those of real films by about 2 eV either way. Silica's is 9.9 eV against a measured 8.9 (Afanas'ev and Stesmans, 2000), and MgO's barriers on GaN are 2.3 eV for holes and 0.1 for electrons, against a measured 1.2 and 2.8 (Supardan and colleagues, 2019)."], "quench_ps": 14.4, "partly_crystallised": false, "density_g_cm3": 2.381, "optical_permittivity_zz": 2.333, "gap_ev": {"r2scan": 4.034, "hse06": 5.293, "dielectric_dependent_pbe0": 7.931, "dielectric_dependent_pbe0_with_vibrations": 7.831}, "cations": {"Nb": {"anions_around": 5.833, "median_bond_angstrom": 2.059}, "P": {"anions_around": 4.0, "median_bond_angstrom": 1.556}}, "largest_force_left_ev_angstrom": 0.039, "structure_from_learned_potential": {"lattice_angstrom": [[12.069, 0.0, 0.0], [0.0, 12.069, 0.0], [0.0, 0.0, 12.069]], "sites_fractional": [["Nb", 0.8049, 0.7357, 0.6286], ["O", 0.0709, 0.2581, 0.5891], ["O", 0.8691, 0.1708, 0.0715], ["P", 0.2808, 0.9506, 0.4414], ["O", 0.4822, 0.6051, 0.741], ["O", 0.2692, 0.2215, 0.8143], ["O", 0.9525, 0.4138, 0.6512], ["O", 0.216, 0.3663, 0.4899], ["O", 0.2636, 0.5821, 0.8415], ["O", 0.6733, 0.7413, 0.1103], ["O", 0.9651, 0.7542, 0.1237], ["O", 0.1962, 0.9582, 0.5261], ["O", 0.3757, 0.7607, 0.1974], ["O", 0.1322, 0.706, 0.2448], ["P", 0.1237, 0.2763, 0.4713], ["Nb", 0.2128, 0.0387, 0.1793], ["O", 0.2522, 0.9446, 0.3187], ["O", 0.7352, 0.9885, 0.8052], ["Nb", 0.6718, 0.6639, 0.275], ["P", 0.5287, 0.7057, 0.6736], ["O", 0.7345, 0.0367, 0.0049], ["P", 0.9872, 0.2893, 0.6846], ["P", 0.6046, 0.7795, 0.0159], ["O", 0.5491, 0.7714, 0.3216], ["O", 0.4386, 0.4987, 0.9676], ["O", 0.5055, 0.8133, 0.7248], ["O", 0.8922, 0.4428, 0.3014], ["P", 0.8609, 0.4815, 0.1811], ["O", 0.3731, 0.0523, 0.4471], ["O", 0.5583, 0.69, 0.9432], ["O", 0.0945, 0.1035, 0.2171], ["O", 0.9427, 0.2509, 0.2481], ["P", 0.3568, 0.7248, 0.4984], ["P", 0.3452, 0.3404, 0.5161], ["O", 0.3369, 0.262, 0.6213], ["O", 0.8042, 0.1822, 0.8753], ["O", 0.6392, 0.1898, 0.7063], ["O", 0.6395, 0.9988, 0.4158], ["O", 0.9857, 0.8444, 0.3088], ["P", 0.7671, 0.9401, 0.9192], ["Nb", 0.7607, 0.1246, 0.7215], ["O", 0.8859, 0.2203, 0.6667], ["Nb", 0.1532, 0.2139, 0.9369], ["P", 0.8791, 0.8189, 0.3751], ["P", 0.7555, 0.1658, 0.9916], ["O", 0.7215, 0.1323, 0.2727], ["O", 0.4714, 0.6949, 0.5509], ["P", 0.4525, 0.6991, 0.2814], ["O", 0.0417, 0.2916, 0.793], ["O", 0.3467, 0.7315, 0.994], ["P", 0.1944, 0.4801, 0.823], ["P", 0.0642, 0.7982, 0.2075], ["P", 0.4008, 0.1449, 0.3618], ["P", 0.9204, 0.3243, 0.3545], ["O", 0.4423, 0.3459, 0.7879], ["O", 0.7051, 0.8448, 0.533], ["O", 0.9315, 0.614, 0.646], ["O", 0.8617, 0.6437, 0.9874], ["O", 0.0722, 0.106, 0.8992], ["O", 0.4096, 0.4407, 0.5216], ["O", 0.6697, 0.2377, 0.0337], ["O", 0.1566, 0.1738, 0.4196], ["O", 0.0444, 0.2843, 0.0638], ["O", 0.7926, 0.7749, 0.2937], ["O", 0.7144, 0.515, 0.9154], ["O", 0.8414, 0.9396, 0.4111], ["O", 0.5608, 0.993, 0.2218], ["O", 0.6497, 0.6767, 0.6429], ["P", 0.8022, 0.5883, 0.8794], ["O", 0.6978, 0.5965, 0.3954], ["O", 0.0921, 0.5319, 0.753], ["O", 0.8622, 0.8491, 0.6848], ["O", 0.3373, 0.1354, 0.2559], ["O", 0.8939, 0.7453, 0.4745], ["O", 0.2321, 0.1424, 0.05], ["O", 0.9612, 0.5495, 0.1408], ["O", 0.7919, 0.6809, 0.798], ["O", 0.2564, 0.6899, 0.5534], ["O", 0.8743, 0.8898, 0.9383], ["O", 0.1093, 0.8997, 0.1521], ["O", 0.5038, 0.851, 0.0595], ["O", 0.3723, 0.6668, 0.3767], ["O", 0.5269, 0.1553, 0.3503], ["P", 0.9366, 0.2653, 0.1185], ["P", 0.3359, 0.3073, 0.7491], ["O", 0.0746, 0.6337, 0.9822], ["O", 0.6642, 0.8604, 0.9371], ["O", 0.9044, 0.5104, 0.8295], ["O", 0.5131, 0.6005, 0.2312], ["P", 0.7339, 0.9581, 0.4893], ["O", 0.2478, 0.4085, 0.727], ["P", 0.9757, 0.6503, 0.0474], ["P", 0.3785, 0.8189, 0.0774], ["O", 0.0396, 0.3519, 0.4021], ["Nb", 0.4194, 0.6136, 0.8923], ["O", 0.7536, 0.5402, 0.1804], ["O", 0.3692, 0.8516, 0.4647], ["O", 0.8435, 0.2824, 0.4356], ["O", 0.7672, 0.0423, 0.5754], ["P", 0.6208, 0.0679, 0.2948], ["O", 0.1683, 0.4077, 0.919], ["O", 0.3142, 0.9222, 0.0816], ["O", 0.8591, 0.3737, 0.1086], ["P", 0.9693, 0.5233, 0.7197], ["O", 0.3744, 0.2591, 0.4187]]}, "structure_after_r2scan": {"lattice_angstrom": [[12.388, -0.008, 0.052], [-0.008, 11.911, 0.415], [0.052, 0.415, 11.832]], "sites_fractional": [["Nb", 0.8121, 0.7552, 0.6412], ["O", 0.0511, 0.2781, 0.5829], ["O", 0.8349, 0.1798, 0.0498], ["P", 0.2945, 0.9324, 0.4477], ["O", 0.5112, 0.5686, 0.7516], ["O", 0.2415, 0.2084, 0.7977], ["O", 0.9604, 0.4466, 0.6473], ["O", 0.2066, 0.3577, 0.4726], ["O", 0.2839, 0.5764, 0.8312], ["O", 0.687, 0.75, 0.1083], ["O", 0.974, 0.7507, 0.1377], ["O", 0.2189, 0.9343, 0.541], ["O", 0.3821, 0.7392, 0.1965], ["O", 0.1184, 0.7099, 0.287], ["P", 0.1172, 0.2629, 0.4711], ["Nb", 0.2127, 0.0317, 0.1827], ["O", 0.2611, 0.9282, 0.325], ["O", 0.7142, 0.0129, 0.7921], ["Nb", 0.6799, 0.6669, 0.28], ["P", 0.5392, 0.6818, 0.6829], ["O", 0.6881, 0.0561, 0.992], ["P", 0.9754, 0.3145, 0.6801], ["P", 0.6096, 0.7778, 0.0155], ["O", 0.5522, 0.768, 0.3193], ["O", 0.4402, 0.4938, 0.9791], ["O", 0.4872, 0.7719, 0.745], ["O", 0.8797, 0.4101, 0.3038], ["P", 0.8574, 0.4734, 0.1861], ["O", 0.3819, 0.0395, 0.4425], ["O", 0.5694, 0.6799, 0.9554], ["O", 0.11, 0.0978, 0.2459], ["O", 0.9294, 0.2268, 0.2283], ["P", 0.3736, 0.7045, 0.5072], ["P", 0.3327, 0.3315, 0.4981], ["O", 0.3279, 0.2532, 0.6109], ["O", 0.7524, 0.2148, 0.8604], ["O", 0.6259, 0.2091, 0.6567], ["O", 0.6427, 0.0273, 0.4244], ["O", 0.9754, 0.8635, 0.3056], ["P", 0.7413, 0.9654, 0.9131], ["Nb", 0.7436, 0.1556, 0.704], ["O", 0.8667, 0.2635, 0.6647], ["Nb", 0.1305, 0.2039, 0.9233], ["P", 0.8705, 0.8377, 0.3745], ["P", 0.7147, 0.1869, 0.9828], ["O", 0.712, 0.1644, 0.2657], ["O", 0.4878, 0.6753, 0.5579], ["P", 0.4636, 0.6876, 0.2851], ["O", 0.0284, 0.3016, 0.7907], ["O", 0.3594, 0.7312, 0.9871], ["P", 0.2106, 0.4789, 0.8134], ["P", 0.0606, 0.8005, 0.2256], ["P", 0.3988, 0.1388, 0.352], ["P", 0.9231, 0.2865, 0.343], ["O", 0.4293, 0.3033, 0.7908], ["O", 0.7099, 0.8658, 0.5454], ["O", 0.9539, 0.6506, 0.6569], ["O", 0.8906, 0.6582, 0.9881], ["O", 0.0523, 0.0963, 0.8878], ["O", 0.3981, 0.4317, 0.4941], ["O", 0.6394, 0.2575, 0.0379], ["O", 0.1537, 0.1496, 0.46], ["O", 0.0174, 0.2736, 0.0395], ["O", 0.7875, 0.7912, 0.2962], ["O", 0.754, 0.51, 0.9421], ["O", 0.8354, 0.9605, 0.4032], ["O", 0.5755, 0.0023, 0.2259], ["O", 0.6593, 0.6856, 0.6544], ["P", 0.8302, 0.5915, 0.8923], ["O", 0.7128, 0.5995, 0.406], ["O", 0.112, 0.5418, 0.7441], ["O", 0.8646, 0.8694, 0.6952], ["O", 0.3404, 0.1253, 0.2441], ["O", 0.8877, 0.7645, 0.4814], ["O", 0.2078, 0.1297, 0.0427], ["O", 0.962, 0.5403, 0.155], ["O", 0.8005, 0.6825, 0.8052], ["O", 0.2784, 0.6642, 0.5685], ["O", 0.8502, 0.9331, 0.9446], ["O", 0.1149, 0.896, 0.1572], ["O", 0.5098, 0.8436, 0.0638], ["O", 0.387, 0.6508, 0.3855], ["O", 0.5195, 0.1663, 0.3388], ["P", 0.9124, 0.2608, 0.099], ["P", 0.3244, 0.2897, 0.741], ["O", 0.0961, 0.6308, 0.0119], ["O", 0.6551, 0.8661, 0.9243], ["O", 0.9332, 0.5248, 0.8385], ["O", 0.5299, 0.5921, 0.2415], ["P", 0.7389, 0.9808, 0.492], ["O", 0.2583, 0.408, 0.7161], ["P", 0.9924, 0.6483, 0.0644], ["P", 0.3859, 0.8115, 0.0755], ["O", 0.0441, 0.318, 0.3705], ["Nb", 0.433, 0.6105, 0.8917], ["O", 0.7599, 0.5436, 0.19], ["O", 0.3846, 0.8342, 0.4695], ["O", 0.8653, 0.2301, 0.4361], ["O", 0.7806, 0.0618, 0.5734], ["P", 0.6214, 0.0884, 0.2932], ["O", 0.1754, 0.4016, 0.9101], ["O", 0.3224, 0.9144, 0.0846], ["O", 0.8508, 0.378, 0.102], ["P", 0.9903, 0.5471, 0.7215], ["O", 0.357, 0.2482, 0.404]]}, "run_times": ["r²SCAN and HSE06 on the channel's crystal in our DFT code (4 atoms): 11 s on 16 vCPUs (Intel Xeon).", "melt, quench and vibrations of the glass with PET-MAD, 6 runs (105 atoms): 2,939 to 4,250 s each on 4 vCPUs (AMD EPYC).", "r²SCAN relaxation of the glass in our DFT code, 6 runs (105 atoms): 269 to 955 s each on 16 vCPUs (Intel Xeon).", "levels of the glass in our DFT code, once with HSE06 and twice with dielectric-dependent PBE0, 6 runs (105 atoms): 385 to 1,620 s each on 16 vCPUs (Intel Xeon).", "melt and quench of the insulator on the channel with PET-MAD, 10 runs (282 atoms): 523 to 1,828 s each on 16 vCPUs (AMD EPYC, Intel Xeon).", "r²SCAN relaxation of the stack in our DFT code, 10 runs (372 atoms): 819 to 1,743 s each on 16 vCPUs (Intel Xeon)."]}